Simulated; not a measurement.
{"formula": "Pd5Pt3", "space_group": "I-4m2", "property": "orbital make-up of the electronic states", "method": {"name": "r²SCAN, with Löwdin's projections of the states", "program": "our DFT code", "known_error": "In our tests on 61 crystals, our DFT code and VASP agreed within 0.05 eV on a centre and 1 point on a share nine times in ten, but another choice of orbitals often changes a share by 10 to 60% of itself, and typically moves a centre by 0.1 eV, or by 0.3 for an early metal's d and 0.7 for a metal's p."}, "notes": ["Our DFT code projects the states on free atoms' orbitals, made orthogonal by Löwdin's method, and our own script averages over energy, so counts and shares are approximate.", "A shell's centre is the mean energy of the middle 80% of its filled states, over all its element's atoms, and its marks are the means around their 10% and 90% points. Its count includes its share of the bonds, so a formally empty shell has one too.", "Energies are from the Fermi level, and states are counted down to −12 eV. A shell may have gaps between its marks, so its centre is a mean and needn't be a level. Weight in a distant band can pull a mark far out, and the centre too.", "Densities of states are of both spins, and are converged to about 5%, except beside narrow peaks and in dips. Those at the Fermi level are averaged over about 0.1 eV, so beside a steep edge they take in its tail.", "The rest of the states lies in shells that aren't named, such as most elements' outer s, or in no orbital, as between the atoms. Most metals' empty p shells aren't projected on, so their neighbours' counts and shares take in part of that weight.", "These states are calculated without spin–orbit coupling, which would split Pt 5d.", "The remaining notes are on the crystal's structure and ground state.", "The magnetic orders were compared without spin–orbit coupling, which is strong on Pt, and can change which is lowest."], "caution": "The crystal's structure or ground state is in some doubt; see the notes after the results.", "values": {"filled_shells": {"Pd 4d": {"electrons_per_atom": 9.2, "centre_eV": -2.75, "lower_mark_eV": -5.1, "upper_mark_eV": -0.6}, "Pt 5d": {"electrons_per_atom": 8.9, "centre_eV": -3.1, "lower_mark_eV": -5.4, "upper_mark_eV": -0.6}}, "states_at_the_fermi_level_per_eV_per_atom": 1.54, "mean_states_per_eV_per_atom_in_ranges_from_the_fermi_level": {"−1.5 to 0 eV": 1.58, "−0.3 to 0 eV": 1.75, "0 to 0.3 eV": 1.27, "0 to 1.5 eV": 0.51}, "shares_at_the_fermi_level_percent": {"Pd 4d": 56, "Pt 5d": 40, "the rest": 5}, "states_at_the_fermi_level_per_eV_per_atom_of_its_element": {"Pd 4d": 1.37, "Pt 5d": 1.64}}, "structure": {"cell": {"a": 3.925, "c": 15.618}, "sites": [["Pd", "2a", 0, 0, 0], ["Pd", "4e", 0, 0, 0.2508], ["Pd", "4f", 0, 0.5, 0.1244], ["Pt", "2b", 0, 0, 0.5], ["Pt", "4f", 0, 0.5, 0.6255]], "relaxed_in": "r²SCAN", "starting_structure": "a calculated one from the Alexandria database"}, "ground_state": {"method": "r²SCAN", "program": "our DFT code", "energy_above_hull_meV_per_atom": 10, "magnetic_order": "ferromagnetic", "kind_of_order_is_decided_in_this_method": false}, "notes_on_the_results": {"notes": ["Within 1.5 eV of the Fermi level the density of states, per eV and atom and averaged over about 0.1 eV, is highest (1.92) at −0.30 eV. Within 1.5 eV of the Fermi level it is lowest (0.21) at +1.00 eV.", "The remaining notes are on the crystal's structure and ground state.", "The crystal lies 10 meV per atom above another structure of this formula, one from Alexandria in space group R-3m.", "The magnetic order is undecided, since the lowest states are too close to rank with confidence. DFT often gives a metal weak moments that the real one lacks, so this one's may not be real.", "Spin–orbit coupling takes the ground state's largest spin moment from 0.38 to 0.18 μB."]}, "run_times": {"this_property": ["Our DFT code, r²SCAN single point with density of states, 3 runs (8 atoms, 17×17×17 k-mesh for the density of states, spin-polarised): from 61 s (9×9×9 k-mesh) to 2.9 min (14×14×14 k-mesh) on 16 vCPUs (AMD EPYC), summing to 5.8 min."]}}